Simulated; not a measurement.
{"formula": "Sc4MgC2S", "space_group": "P-6m2", "property": "a calculation that gave no result", "of": {"calculation": "magnetocrystalline anisotropy", "settings": {"functional": "r2SCAN", "self-consistent": false}}, "method": {"name": "magnetocrystalline anisotropy, for the crystal as relaxed in r²SCAN", "program": "dft"}, "caution": "The crystal's structure or ground state is in some doubt; see the notes after the results.", "structure": {"cell": {"a": 3.394, "c": 14.081}, "sites": [["Sc", "2g", 0, 0, 0.3753], ["Sc", "2h", "1/3", "2/3", 0.2027], ["Mg", "1a", 0, 0, 0], ["C", "2i", "2/3", "1/3", 0.2856], ["S", "1d", "1/3", "2/3", 0.5]], "relaxed_in": "r²SCAN", "starting_structure": "a calculated one from the Open Quantum Materials Database"}, "ground_state": {"method": "r²SCAN", "program": "dft", "energy_above_hull_meV_per_atom": 23, "magnetic_order": "ferromagnetic", "kind_of_order_is_decided_in_this_method": false}, "notes_on_the_results": {"notes": ["The anisotropy is not settled, since the spins' response to spin–orbit coupling could not be solved.", "The remaining notes are on the crystal's structure and ground state.", "The magnetic order is undecided, since no order with opposed spins was tried. DFT often gives a metal weak moments that the real one lacks, so this one's may not be real."]}, "run_times": {"this_calculation": ["r²SCAN single point with force-theorem magnetic anisotropy, stopped by an error (8 atoms, 363 k-points, spin-polarised): 25 s on 16 vCPUs (AMD EPYC)."]}}